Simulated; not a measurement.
{"formula": "BiCdO2Cl", "space_group": "P2_1/m", "property": "Seebeck coefficient against doping and temperature", "of": {"carriers": "electrons"}, "method": {"name": "Boltzmann equation at a constant relaxation time, on r²SCAN's bands with spin–orbit coupling and without rVV10", "program": "The DFT code and BoltzTraP2 26.3.1", "known_error": "In our only tests with gaps over 1 eV in r²SCAN, on three oxides and TiCoSb, whose gaps reach 2.2 eV, it fell short of all 14 measured coefficients, typically by a third."}, "notes": ["BoltzTraP2 interpolated the bands from 316 k-points that symmetry leaves distinct, and misses further points near the edges by about 1 meV.", "Each mass is that of one parabolic band with as many electrons and the same conductivity or Seebeck coefficient.", "The values without an axis are for grains of all orientations side by side. In so low a symmetry the axes are the conductivity's principal ones, which are found anew at each doping and temperature.", "While one sign of carrier conducts, the coefficient depends on how the relaxation time changes with energy, and not on its length. The second set of values has scattering in proportion to the density of states, which in doped crystals missed measurements by more, nearly always falling short, and sometimes had the wrong sign.", "The highest power factor is sought among the dopings of 10¹⁷ to 10²¹ per cm³ that give the coefficient the carriers' own sign, and leave the Fermi level within 0.5 eV of the gap.", "Doping only moves the Fermi level in the static crystal's bands, which is crude at 10²¹ per cm³. Phonon drag and polarons are left out, and whether the crystal can be so doped or so heated isn't calculated.", "The remaining notes are on the crystal's structure and ground state.", "Without spin–orbit coupling, a wide gap in r²SCAN+rVV10 of an oxide of Bi is typically within about 10% of the measured edge of absorption."], "values": {"net_doping_per_cm3": [1e+18, 1e+19, 1e+20, 1e+21], "seebeck_coefficient_microvolt_per_K": {"300 K": [-505, -312, -149, -43], "600 K": [-617, -420, -232, -88], "900 K": [-679, -481, -288, -122]}, "seebeck_coefficient_with_scattering_by_density_of_states_microvolt_per_K": {"300 K": [-415, -223, -78, -3], "600 K": [-535, -339, -161, -26], "900 K": [-601, -403, -213, -53]}, "seebeck_coefficient_by_axis_microvolt_per_K": {"best conducting": {"300 K": [-510, -317, -154, -36], "600 K": [-619, -422, -232, -73], "900 K": [-672, -474, -278, -101]}, "second": {"300 K": [-526, -333, -166, -51], "600 K": [-638, -440, -250, -105], "900 K": [-702, -504, -310, -144]}, "third": {"300 K": [-469, -274, -99, -69], "600 K": [-563, -366, -180, -125], "900 K": [-648, -451, -264, -155]}}, "conductivity_over_relaxation_time_1e18_per_ohm_m_s": {"300 K": [0.032, 0.32, 2.8, 20], "600 K": [0.026, 0.26, 2.5, 20], "900 K": [0.023, 0.23, 2.2, 18]}, "conductivity_over_relaxation_time_by_axis_1e18_per_ohm_m_s": {"best conducting": {"300 K": [0.053, 0.52, 4.8, 37], "600 K": [0.045, 0.45, 4.3, 33], "900 K": [0.038, 0.38, 3.7, 29]}, "second": {"300 K": [0.024, 0.24, 2.4, 21], "600 K": [0.023, 0.23, 2.3, 21], "900 K": [0.022, 0.22, 2.2, 20]}, "third": {"300 K": [0.019, 0.19, 1.3, 3.5], "600 K": [0.011, 0.11, 0.88, 4.5], "900 K": [0.0075, 0.075, 0.68, 4.9]}}, "fermi_level_above_the_conduction_band_bottom_eV": {"300 K": [-0.08, -0.02, 0.06, 0.25], "600 K": [-0.23, -0.11, 0.02, 0.23], "900 K": [-0.41, -0.23, -0.05, 0.2]}, "conductivity_mass_in_electron_masses": {"300 K": [0.88, 0.89, 0.99, 1.4], "600 K": [1.1, 1.1, 1.1, 1.4], "900 K": [1.2, 1.3, 1.3, 1.6]}, "seebeck_mass_in_electron_masses": {"300 K": [1.1, 1.1, 1.3, 1.5], "600 K": [1.3, 1.3, 1.4, 1.6], "900 K": [1.4, 1.4, 1.4, 1.5]}, "highest_power_factor_over_relaxation_time_1e10_W_per_m_K2_s": {"300 K": 6.4, "600 K": 16, "900 K": 27}, "doping_at_that_power_factor_per_cm3": {"300 K": 1e+20, "600 K": 4e+20, "900 K": 7e+20}, "seebeck_coefficient_at_that_power_factor_microvolt_per_K": {"300 K": -129, "600 K": -141, "900 K": -148}, "gap_of_these_bands_eV": 3.41}, "structure": {"cell": {"a": 6.035, "b": 4.132, "c": 7.586, "beta": 101.66}, "sites": [["Bi", "2e", 0.193, 0.25, 0.406], ["Cd", "2e", 0.1616, 0.25, 0.9083], ["O", "2e", 0.956, 0.25, 0.5921], ["O", "2e", 0.9876, 0.25, 0.1467], ["Cl", "2e", 0.5448, 0.25, 0.8171]], "relaxed_in": "r²SCAN+rVV10", "starting_structure": "a measured one from the Crystallography Open Database"}, "ground_state": {"method": "r²SCAN+rVV10", "program": "dft", "energy_above_hull_meV_per_atom": 0, "magnetic_order": "none"}, "notes_on_the_results": {"notes": ["The bands have a gap of 3.41 eV, against a gap of 3.51 eV without spin–orbit coupling.", "Within 0.3 eV of their bottom, the conduction bands have minima at the zone-boundary point k = (0, 0, 0.5) (one valley), at Γ (one valley, 0.05 eV higher) and at a point near k = (0.5, 0.34, −0.5) (2 valleys, 0.26 eV higher). Here k is in the reciprocal axes of the conventional cell. Valleys with a barrier of under 15 meV between them count as one."]}, "run_times": {"this_property": ["r²SCAN single point, 2 runs (10 atoms): 11 s (48 k-points) and 17 s (200 k-points) on 4 vCPUs.", "r²SCAN single point with band energies (10 atoms, 48 k-points, bands at 121 k-points): 5 s on 16 vCPUs (AMD EPYC).", "r²SCAN single point with band energies (10 atoms, 48 k-points, bands at 41 k-points): 9 s on 4 vCPUs (Intel Xeon).", "r²SCAN+SOC single point with band energies, 3 runs (10 atoms, 48 k-points): from 14 s (bands at 41 k-points) to 31 s (bands at 248 k-points) on 16 vCPUs (AMD EPYC), summing to 60 s.", "BoltzTraP2, band interpolation and Boltzmann transport (10 atoms, 9 bands, 316 irreducible k-points): 7 s on 4 vCPUs (AMD EPYC).", "BoltzTraP2, band interpolation and search for valleys (10 atoms, 9 bands, 316 irreducible k-points): 4 s on 4 vCPUs (AMD EPYC).", "Together these used 21 vCPU-minutes."]}}